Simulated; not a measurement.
{"fragment": "MoO2F2", "formula": "MoO2F2", "covered_by": "F*, 12 in the cell, or 10.7 a nm²", "face": "Mo(110)", "about": "Part of a network of reactions for the thermal atomic layer deposition of Mo on itself. The slab was cut from the crystal at rev-vdW-DF2's lattice (a = 3.149 Å), and is 6.7 Å thick, with its lowest 50% of atoms held. In rev-vdW-DF2's tests of this slab with Cl, CO and an adatom, a finer k-mesh than the energies' moved an energy of adsorption by up to 0.03 eV (1.5%), a wider cell (where the site was the same) by 0.02 eV (0.8%), and more held layers by 0.02 eV (0.9%), where the percentages are of those energies' mean size. ", "method": "Plane-wave PAW DFT in our DFT code. rev-vdW-DF2 made the structures and vibrations, from starts that learned potentials proposed, and r²SCAN+rVV10, optB88-vdW and RPBE are single points on those structures. optB88-vdW is close kin to rev-vdW-DF2, so their agreement shows little. RPBE has no dispersion, so it binds large fragments too weakly, to the slab and to each other. A star marks what is adsorbed. Energies are electronic, with no zero-point energy unless they say so. PET-MAD ran with D3 dispersion. The slab is Mo64, with its lowest 32 atoms held, in a cell of 1.12 nm² by 22.5 Å, with a dipole correction. Its k-mesh is 2×2 shifted for structures and 3×3 for energies, which are extrapolated from a Gaussian smearing of 0.2 eV. Each energy had a search for lower electronic states. rev-vdW-DF2's also tested for a magnet, and the other methods have spin only where it found one. In a bond or a structure the slab's atoms are marked (s) and the layer's (l), and z is from the slab's highest atom under the layer alone. Atoms count as bonded within 1.22 times the sum of their covalent radii plus 0.1 Å, and hollows of different stacking aren't told apart. Wavenumbers are with the slab held still, so by the reduced mass the stretch of a bond to one of its atoms is too low, by up to about half where that atom is much the lighter. The layer is held still too, so the stretch of a heavy atom's bond to one of its light atoms can be several times too low. The layer's copies are spectators, and whatever the equation names is added to them. Every structure has that same count, which stay whole on the slab but are arranged anew, and its energy is taken against the layer alone, as its own search arranged it, which needn't be the lowest way. What is added can squeeze the spectators into the rest of a small cell, which can cost more than on a wide face at this coverage. Only a metal atom that is added, bare or in a complex, may bond to spectators, and not if one of its ligands is their like. Any other bond to one counts as another species, and so as another step. Whether such a layer would form, or last at a process's temperature, isn't tested here.", "the_layer_alone_in_rev-vdW-DF2": {"copies_by_their_bonds": {"F to 3 Mo": 8, "F to 2 Mo": 4}}, "known_errors": ["Against 9 binding energies of H, O and small molecules on Ru, Rh and Ir, derived from measurements, the mean absolute error was 0.33 eV (29% of the mean size) in rev-vdW-DF2, 0.49 (43%) in r²SCAN+rVV10, 0.33 (29%) in optB88-vdW and 0.29 (25%) in RPBE. In rev-vdW-DF2, all of them were too strong. RPBE's error is mostly that of NH₃ and two alkanes, which it binds too weakly or not at all. In rev-vdW-DF2, 7 differences between them of over 0.2 eV (0.61 on average) were 25% off, and 100% had the right sign. So rev-vdW-DF2 missed our pass mark (0.2 eV and 25%, with differences under 50% off and 85% right in sign). Trends between faces are barely tested. No measured case had a halogen, a precursor or a large ligand, or was on Mo or a compound.", "In all 26 whole reactions that were checked against tabulated enthalpies (of metal halides, carbonyls and RuO₄), all four methods put the way from the gaseous precursor to the film too far uphill, by a mean 1.6 to 1.9 eV a molecule (47% to 57% of the mean size). Their spread doesn't show this error, and how it's shared among the steps is unknown.", "That check is of clean faces. Among spectators only two values were checked, water's binding among O on Ru and CO's barrier to burning among O on Rh (with 0.44 of a layer, against the measured 0.5), and the mean absolute error was 0.18 eV (20% of the mean size) in rev-vdW-DF2, 0.33 (37%) in r²SCAN+rVV10, 0.18 (21%) in optB88-vdW and 0.27 (30%) in RPBE. These are too few for a pass.", "A lower arrangement may exist. A fragment that is no step's reactant has seldom had such a start.", "Of 161 random states and tops on covered faces, a search twice as long from another seed found one lower by over 0.1 eV for 29 (18%), by 1.12 eV at most, and only a higher one for 25. It found one for 1 of the 2 that had none.", "In 14 random cases with no spin in the narrower cells, VASP's r²SCAN+rVV10 gave the saddles' heights over their two ends within 0.008 eV of this program's on average (1.0% of their mean size), and 0.04 eV at worst."], "search": "The learned potential PET-MAD relaxed 56 starts, and then 32 changes to the lowest. The starts brought the free molecule down onto the layer or into a hole in it, or took its poses from the clean face, so a lower form may lie behind a barrier. Some were set aside, as it bonded to a spectator (25 starts). Another learned potential relaxed the lowest again. DFT relaxed 5 of the proposed structures.", "reaction": "MoO2F2(g) → MoO2F2*", "its_energy_eV": {"covered": {"rev-vdW-DF2": -3.07, "r²SCAN+rVV10": -3.63, "optB88-vdW": -3.07, "RPBE": -1.3, "range": "2.33 eV, 84% of their mean size (0.56 eV without RPBE)", "signs": "agree"}, "clean": {"rev-vdW-DF2": -4.05, "r²SCAN+rVV10": -4.54, "optB88-vdW": -4.08, "RPBE": -2.51}}, "rise_from_the_clean_face_eV": {"rev-vdW-DF2": 0.98, "r²SCAN+rVV10": 0.92, "optB88-vdW": 1.02, "RPBE": 1.21, "range": "0.29 eV, 28% of their mean size (0.10 eV without RPBE)", "signs": "agree"}, "entrance": "PET-MAD pressed the molecule through the layer onto the slab and lifted it off in several ways, and DFT relaxed only the highest point of the lowest one or two, with the height of its centre held and springs that keep its bonds from stretching far, which can raise it. A point whose layer then moved by over 0.8 Å is passed over, so the easiest way in may be lower. It lay 3.2 Å from the slab, and at -0.17 eV against the free molecule in rev-vdW-DF2. So no clear barrier over the gas was seen, but the potential may hide one further in. The layer moved by up to 0.8 Å in that relaxation, so a point further in may lie higher.", "in_rev-vdW-DF2": {"bonded": "Mo to 4 Mo; O to 3 Mo (×2)", "bonded_on_the_clean_face": "Mo to 4 Mo; O to 3 Mo (×2)", "bonds_to_the_slab_Å": {"Mo1–Mo(s)": [2.68, 2.68, 2.87, 3.05], "O4–Mo(s)": [2.08, 2.14, 2.21], "O5–Mo(s)": [2.04, 2.16, 2.17]}, "own_bonds_Å": {"Mo1–F2": 1.87, "Mo1–F3": 1.87, "Mo1–O4": 2.06, "Mo1–O5": 2.12}, "bader_charge_e": -1.71, "bader_charges_e": {"Mo1": 1.62, "F2": -0.57, "F3": -0.58, "O4": -1.08, "O5": -1.09}, "work_function_eV": {"the_layer_alone": 5.59, "with_it": 6.29}, "wavenumbers_cm-1": "84 95 127 142 142 215 239 344 367 397 416 504 524 615 648", "to_the_nearest_spectators_Å": ["O5–F(l) 2.58", "F2–F(l) 2.79", "O5–F(l) 2.87"], "structure_Å": "Mo1 0.00 0.00 1.99; F2 0.18 1.51 3.07; F3 -1.42 -0.58 3.07; O4 0.25 -1.94 1.34; O5 1.94 0.40 1.22; Mo(s) -1.85 1.19 0.14; Mo(s) -0.96 -1.23 -0.19; Mo(s) 0.79 1.27 -0.23; Mo(s) 1.87 -1.42 0.04; Mo(s) 0.06 -3.69 0.01; Mo(s) 3.47 1.25 -0.06; F(l) 3.25 -1.78 1.65; F(l) 1.41 3.56 1.63; F(l) 4.80 0.52 1.37"}, "doubts": ["Some of these results are doubtful; see the notes after them."], "notes_on_the_results": {"doubts": ["On PET-MAD 37 of 112 starts of MoO2F2* on the clean face broke up, so it may split as it lands. Its state is only the lowest that stayed whole."]}, "run_times": ["a search for a fragment's layers with the learned potential PET-MAD (90 atoms): 5,253 s on 16 vCPUs (AMD EPYC).", "anneals by molecular dynamics, and relaxations with a learned potential, and not DFT (76 atoms): 202 s on one shared H100.", "relaxations with a learned potential, and not DFT, 2 runs (76 to 81 atoms): 2 s each on one shared H100.", "rev-vdW-DF2 relaxation of a slab in our DFT code, 10 runs (76 to 81 atoms): 44 to 269 s each on 16 vCPUs (AMD EPYC, Intel Xeon).", "rev-vdW-DF2 single point on a slab in our DFT code, with a search for lower electronic states, 7 runs (76 to 81 atoms): 23 to 606 s each on 16 vCPUs (AMD EPYC, Intel Xeon).", "a search for a fragment's poses with the learned potential PET-MAD (69 atoms): 888 s on 16 vCPUs (AMD EPYC).", "a search for a fragment's poses among spectators with the learned potential PET-MAD (81 atoms): 566 s on 16 vCPUs (AMD EPYC).", "r²SCAN+rVV10 single point on a slab in our DFT code, with a search for lower electronic states, 4 runs (76 to 81 atoms): 131 to 224 s each on 16 vCPUs (AMD EPYC, Intel Xeon).", "optB88-vdW single point on a slab in our DFT code, with a search for lower electronic states, 4 runs (76 to 81 atoms): 45 to 197 s each on 16 vCPUs (AMD EPYC, Intel Xeon).", "RPBE single point on a slab in our DFT code, with a search for lower electronic states, 4 runs (76 to 81 atoms): 31 to 125 s each on 16 vCPUs (AMD EPYC, Intel Xeon).", "rev-vdW-DF2 force constants of an adsorbate by finite differences in our DFT code (81 atoms): 1,395 s on 16 vCPUs (Intel Xeon).", "rev-vdW-DF2 relaxation with a molecule's height held in our DFT code, with the learned potential PET-MAD choosing the steps, 2 runs (81 atoms): 271 to 294 s each on 16 vCPUs (AMD EPYC)."]}